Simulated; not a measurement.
{"what": "The least recoil energy that knocks OSiF₂(OH) off a surface, as in sputtering and in the ion step of plasma atomic layer etching", "surface": "α-cristobalite SiO₂(101) with 4.9 F per nm², then modified (added HF: 6 in the cell, or 3.7 per nm²)", "kick": "It's given to the group OSiF₂(OH), led by its O, along the outward normal. All its atoms get the same velocity, whereas a real collision usually hits one. Of a recoil of the O alone, only 16% would be the motion of the group as a whole, so its threshold could be quite different.", "series": "Other records change the material, its ending, the modifier, its coverage, the kicked atoms or the angle.", "method": "Born–Oppenheimer molecular dynamics in plane-wave PAW DFT, with r²SCAN in VASP, a cutoff of 400 eV and no dipole correction. It has Γ alone, Gaussian smearing of 0.08 eV, whose free energy it follows, and the PAW files F, H, O and Si.", "search": "The kicked atoms are given one common velocity, and the rest start still, at 0 K. Velocity Verlet moves them on VASP's forces, with no thermostat and a time step that keeps each move under about 0.1 Å. As bonds stretch, the electrons are solved again from spin-polarised starts, and a lower state is taken. A trial near the threshold then goes back to about where that state became the lower. The energy that it still gains is added to the outward motion of the kicked atoms and their ligands. A trial ends once the leading atom has turned back, or has come clear, with whatever it carries, by 2.5 Å more than the covalent radii's sum and at least 4 Å, or by 0.8 Å less once it's over the whole slab and pulled by under 0.2 eV/Å. One that does neither in 1.6 ps or 700 steps, or that nears the slab's next image, counts as not leaving. One that is clear counts as leaving if it has energy to spare. That is its kinetic energy along the normal, less the binding that remains and the numerical drift of the total energy, of which a hot molecule, or one with atoms that weren't kicked, is charged only its rise's share. The binding comes from the slab and the fragment calculated apart, each neutral and as it stands. Kicks are tried until one that takes it off and one that doesn't lie within 6%. That assumes that a stronger kick never does less, which can fail where the atom runs into others or can take them with it. Where that seemed likely, a weaker kick was tried too.", "limits": "This is one site and one direction, and counts only the first flight. What leaves is taken to be neutral, and the electrons stay in their lowest state that was found. Their total spin is free to change, which a real flight may be too quick for, and would then cost more. There are no vibrations, which would spread the threshold, and no spin–orbit coupling, which would lower it for a heavy open-shell atom. It isn't the ion energy at which sputtering begins, since an ion passes on only part of its energy, and that has to be turned outwards.", "check_against_measurements": "Three thresholds in r²SCAN were checked against electron-beam damage. A threshold's largest part is the energy to free an atom, which was checked by 24 elements' cohesive energies, without zero-point or spin–orbit terms. In r²SCAN those are a mean of 0.36 eV (6%) off, and the differences between elements 0.51 eV (25%), of which 94% have the right sign. The three thresholds meet the marks that were set beforehand, and those differences miss theirs, of 20%. Neither check has a surface of this sort, so it's unchecked.", "slab": "F₁₄H₁₄O₅₆Si₃₂, over 163 Å². The slab was cut from the bulk crystal, with two sheets of tetrahedra. Its lowest layers are held at the bulk's places, and their cut bonds are capped with H. Its top was annealed with the learned potential PET-MAD-S 1.6, and r²SCAN+rVV10 then chose among several forms. The modified layer is the lowest, in r²SCAN+rVV10 in our DFT code, of those that learned potentials proposed after 9,457 trial structures. A plasma leaves a layer that is less ordered, and often thicker. Its lattice is r²SCAN+rVV10's, from our DFT code. Its free atoms were relaxed in r²SCAN in VASP, to a largest force of 0.03 eV/Å.", "threshold_in_r²SCAN": {"eV": 12.2, "between_eV": [11.83, 12.48], "found": "as the middle of those two kicks, to within 2.7%", "the_O_leaves_just_above_it_as": "OSiF₂(OH)", "ratio_to_the_frozen_removal_energy": 1.76}, "the_kicked_atoms": {"about": "In r²SCAN, before the kick. Bonds are judged by distance, up to 1.25 times the covalent radii's sum, but none is counted between a compound's cations, and only one for an H on a non-metal. Bader's charges scatter by about 0.1 e between like atoms.", "kicked_mass_Da": 99.1, "depth_of_the_O_under_the_highest_atom_Å": 2.6, "bonds_to_the_rest_Å": {"O–Si": [1.63]}, "bonds_within_the_group_Å": {"O–Si": [1.61, 1.63], "O–H": [0.99], "Si–F": [1.57, 1.58]}, "Bader_charges_e": {"the_kicked_O": -1.61, "the_whole_group": -0.81, "mean_of_the_atoms_that_hold_it": {"Si": 3.23}}, "the_slab's_gap_on_these_k_points_eV": 6.81}, "frozen_removal_energy": {"about": "The energy to take the kicked atoms far away with every atom frozen, theirs and the slab's, as single points on the r²SCAN structure. The slab and the free atoms are each neutral, and each the lowest that a few starting spins led to. The other methods start from r²SCAN's electronic states, and only rVV10 has long-range dispersion. Nothing relaxes, so it's more than a desorption energy.", "eV": {"r²SCAN": 6.92, "r²SCAN+rVV10": 7.21, "PBEsol": 7.02, "RPBE": 5.9, "HSE06": 6.68}, "the_methods": "agree that it costs energy", "spread_eV": 1.31, "spread_%_of_r²SCAN's": 18.9, "moments_in_r²SCAN_μB": {"free OSiF₂(OH)": 1, "the slab that is left": 1.0}}, "trials_in_r²SCAN": [{"kick_eV": 9.982, "outcome": "the O turned back", "after_fs": 113, "steps_calculated": 78, "highest_rise_of_the_group's_centre_Å": 2.12, "drift_of_the_total_energy_%_of_the_kick": 1.9}, {"kick_eV": 11.83, "outcome": "OHSiF₂(OH) comes clear, but would fall back", "after_fs": 384, "steps_calculated": 339, "highest_rise_of_the_group's_centre_Å": 3.89, "kinetic_energy_along_the_normal_eV": 0.0, "binding_that_remains_eV": 0.16, "spare_eV": -0.26, "gained_by_changes_of_spin_state_eV": 0.05, "drift_of_the_total_energy_%_of_the_kick": 6.6}, {"kick_eV": 12.48, "outcome": "OSiF₂(OH) leaves", "after_fs": 308, "steps_calculated": 213, "highest_rise_of_the_group's_centre_Å": 4.99, "kinetic_energy_along_the_normal_eV": 0.3, "binding_that_remains_eV": 0.15, "spare_eV": 0.16, "gained_by_changes_of_spin_state_eV": 0.01, "drift_of_the_total_energy_%_of_the_kick": -0.3}], "the_slowest_flight_that_left": {"about": "In r²SCAN, after the kick of 12.48 eV. The rise, the kinetic energy and the pull are along the normal, for the centre of mass of the kicked atoms with any ligands that hung on them, less any that have broken away. Their moment is that within the PAW spheres, which hold only part of it.", "columns": ["fs", "rise_Å", "kinetic_energy_eV", "the_cell's_potential_energy_eV", "pull_back_eV_per_Å", "moment_μB"], "rows": [[11.8, 0.56, 10.65, 1.47, 4.81, 0.0], [22.3, 1.02, 8.35, 3.08, 5.22, 0.0], [36.19, 1.53, 5.6, 5.44, 5.51, 0.0], [53.39, 2.01, 2.94, 8.2, 5.05, 0.0], [80.6, 2.52, 1.13, 8.77, 1.3, 0.41], [116.47, 3.02, 0.96, 8.82, 0.1, 0.61], [152.47, 3.5, 0.84, 9.07, 0.55, 0.19], [195.97, 4.01, 0.57, 9.09, 0.67, 0.19], [248.18, 4.5, 0.39, 8.72, 0.31, 0.59]], "hardest_pull_eV_per_Å": 5.59, "at_a_rise_of_Å": 1.69, "as_OSiF₂(OH)_comes_clear": {"angle_from_the_normal_deg": 48, "kinetic_energy_of_its_sideways_motion_eV": 0.38, "kinetic_energy_of_its_rotation_and_vibration_eV": 0.61, "kinetic_energy_of_the_slab_eV": 2.52, "largest_move_of_an_atom_of_the_slab_Å": 1.82}}, "tests_of_the_method": {"The frozen removal energy in r²SCAN on a shifted 2×2 mesh": {"eV": 6.92, "difference_eV": 0.0, "difference_%": 0.1}}, "structure": {"about": "In Å, with atoms counted from 0.", "cell": [[12.857, 0.0, 0.0], [-2.052, 12.692, 0.0], [0.0, 0.0, 23.5]], "symbols": ["O", "O", "O", "O", "Si", "Si", "Si", "Si", "O", "O", "O", "O", "Si", "Si", "Si", "Si", "O", "O", "O", "O", "O", "O", "O", "O", "Si", "Si", "Si", "Si", "O", "O", "O", "O", "H", "H", "H", "H", "H", "H", "H", "H", "Si", "O", "O", "O", "O", "Si", "O", "Si", "O", "O", "Si", "O", "Si", "O", "F", "F", "Si", "O", "O", "O", "O", "Si", "Si", "O", "O", "Si", "O", "O", "F", "H", "Si", "O", "O", "O", "O", "Si", "O", "Si", "O", "O", "Si", "O", "Si", "O", "F", "Si", "O", "O", "O", "O", "Si", "O", "Si", "O", "O", "Si", "O", "Si", "O", "F", "F", "H", "H", "F", "F", "H", "F", "F", "F", "H", "F", "O", "Si", "F", "F", "H"], "positions": [[7.535, 10.621, 3.332], [5.86, 1.102, 3.332], [11.262, 7.448, 3.332], [2.133, 4.275, 3.332], [8.264, 12.061, 3.355], [6.589, 2.542, 3.355], [-0.866, 8.888, 3.355], [2.862, 5.715, 3.355], [9.266, 0.518, 3.774], [5.539, 3.691, 3.774], [10.942, 10.037, 3.774], [1.812, 6.864, 3.774], [3.929, 9.813, 3.843], [2.254, 0.294, 3.843], [7.656, 6.64, 3.843], [11.383, 3.467, 3.843], [5.402, 9.162, 3.898], [1.675, 12.335, 3.898], [9.129, 5.989, 3.898], [0.0, 2.816, 3.898], [4.058, 11.358, 4.29], [2.383, 1.84, 4.29], [7.785, 8.186, 4.29], [11.512, 5.013, 4.29], [6.907, 9.536, 4.345], [5.232, 0.017, 4.345], [10.634, 6.363, 4.345], [1.505, 3.19, 4.345], [9.48, 12.096, 4.414], [7.806, 2.577, 4.414], [0.351, 8.923, 4.414], [4.078, 5.75, 4.414], [8.755, 12.333, 2.0], [7.08, 2.814, 2.0], [-0.375, 9.16, 2.0], [3.353, 5.987, 2.0], [3.405, 9.703, 2.474], [1.73, 0.184, 2.474], [7.132, 6.53, 2.474], [10.859, 3.357, 2.474], [9.106, 1.719, 4.849], [2.95, 9.018, 4.865], [6.907, 10.162, 5.833], [8.94, 1.146, 6.348], [5.633, 8.583, 7.46], [6.366, 10.026, 7.352], [5.262, 11.183, 7.665], [9.515, 1.307, 7.854], [10.979, 0.641, 7.983], [2.249, 9.271, 8.185], [5.058, 7.405, 8.375], [7.516, 10.276, 8.439], [5.12, 12.347, 8.78], [8.471, 0.597, 8.847], [5.055, 7.846, 9.89], [4.883, 11.715, 10.2], [7.427, -7.803, 4.855], [1.276, -0.503, 4.866], [5.281, 0.668, 5.822], [7.23, -8.372, 6.362], [3.926, -0.958, 7.352], [4.703, 0.442, 7.3], [7.89, -8.177, 7.828], [9.376, -8.803, 7.861], [0.529, -0.335, 8.234], [3.364, -2.123, 8.308], [5.865, 0.543, 8.4], [6.969, -8.962, 8.905], [3.372, -1.593, 9.792], [2.968, 3.383, 8.321], [-0.032, -1.458, 4.852], [-6.176, 5.841, 4.865], [-2.15, 7.011, 5.822], [-0.25, -2.043, 6.346], [-3.377, 5.33, 7.378], [-2.777, 6.819, 7.288], [-3.326, 8.181, 10.739], [0.396, -1.893, 7.818], [1.881, -2.524, 7.836], [-6.905, 6.078, 8.212], [-4.027, 4.212, 8.329], [-1.757, 7.191, 8.468], [-2.377, 9.419, 10.394], [-0.526, -2.686, 8.886], [-4.011, 4.772, 9.809], [3.699, -4.629, 4.853], [-2.449, 2.677, 4.862], [1.525, 3.802, 5.844], [3.508, -5.204, 6.36], [0.229, 2.137, 7.407], [0.946, 3.569, 7.321], [2.128, 5.281, 10.655], [4.138, -4.987, 7.832], [5.595, -5.667, 7.945], [-3.165, 2.865, 8.25], [-0.362, 0.992, 8.38], [2.094, 3.792, 8.442], [1.176, 6.568, 10.478], [3.127, -5.671, 8.915], [-0.278, 1.526, 9.863], [-0.302, 6.26, 10.936], [-0.82, 6.94, 8.462], [2.085, 4.64, 9.905], [-3.995, 7.829, 7.447], [-2.737, 10.592, 11.38], [-3.041, 7.292, 10.497], [1.755, 7.73, 11.36], [3.64, 1.594, 7.562], [-0.142, 4.684, 7.638], [8.395, 9.875, 8.404], [-0.835, 9.1, 10.583], [4.623, 4.356, 11.51], [4.961, 3.213, 10.453], [3.931, 2.015, 10.503], [6.4, 2.65, 10.763], [3.773, 4.827, 11.437]], "held_atoms": [0, 1, 2, 3, 4, 5, 6, 7, 8, 9, 10, 11, 12, 13, 14, 15, 16, 17, 18, 19, 20, 21, 22, 23, 24, 25, 26, 27, 28, 29, 30, 31, 32, 33, 34, 35, 36, 37, 38, 39], "kicked_atoms": [98, 91, 97, 100, 102, 106], "direction_of_the_kick": [0, 0, 1], "moves_of_over_0.2_Å_by_the_end_of_the_trial_at_12.48_eV": {"O 44": [0.25, 0.02, -0.08], "O 48": [0.07, 0.31, -0.12], "O 49": [-0.11, -0.13, -0.13], "Si 50": [0.04, 0.05, -0.2], "F 54": [-0.38, 0.11, -0.28], "F 55": [0.21, 0.06, 0.09], "O 59": [-0.2, 0.06, 0.03], "O 63": [-0.23, -0.08, 0.16], "O 64": [0.08, 0.2, -0.08], "O 67": [-0.35, 0.27, 0.02], "H 69": [-0.18, 0.94, -0.04], "O 74": [-0.31, 0.17, 0.11], "O 76": [-0.29, 0.3, -0.04], "Si 80": [-0.25, 0.12, 0.11], "Si 82": [-0.15, 0.21, 0.09], "O 83": [0.04, 0.2, 0.07], "F 84": [-0.27, 0.12, 0.1], "Si 85": [-0.14, -0.14, 0.04], "O 88": [-0.18, -0.05, 0.08], "O 89": [0.13, 0.31, 0.34], "Si 90": [-0.12, 0.32, -0.05], "O 91": [0.4, 1.98, 6.29], "O 93": [0.13, 0.1, -0.44], "O 94": [-0.21, 0.14, 0.08], "O 96": [-0.21, 0.89, -0.23], "Si 97": [2.07, 0.61, 5.0], "O 98": [2.83, -1.35, 6.35], "F 100": [2.33, 1.4, 3.65], "H 101": [-0.33, -0.32, 0.26], "H 102": [0.52, 1.99, 7.75], "F 103": [0.06, 0.28, -0.1], "F 104": [0.06, 0.28, 0.07], "H 105": [-1.38, 1.14, -0.32], "F 106": [2.52, 0.65, 3.94], "F 108": [-0.34, 0.11, -0.41], "H 109": [0.13, 0.28, -0.09], "F 110": [-0.31, -0.17, 0.21], "O 111": [-0.73, 0.9, -0.4], "Si 112": [-0.53, 0.63, 0.09], "F 113": [-0.46, 0.6, 0.15], "F 114": [-0.58, 0.93, 0.49], "H 115": [0.0, 0.53, 0.63]}}, "run_times": ["r²SCAN relaxation in VASP (116 atoms): 1,002 s on 32 vCPUs (AMD EPYC).", "single point in VASP (r²SCAN), 6 runs (109 to 116 atoms): 61 to 442 s each on 32 vCPUs (AMD EPYC, Intel Xeon).", "single points of a free atom or molecule in VASP, in several spin states (r²SCAN), 3 runs (6 to 7 atoms): 68 to 88 s each on 16 vCPUs (AMD EPYC).", "a leg of a r²SCAN trajectory in VASP, 16 runs (116 atoms): 1,004 to 4,851 s each on 32 vCPUs (AMD EPYC, Intel Xeon).", "single points in VASP (r²SCAN, r²SCAN+rVV10, PBEsol, RPBE), 2 runs (110 to 116 atoms): 160 to 274 s each on 32 vCPUs (AMD EPYC).", "single points of a free atom or molecule in VASP, in several spin states (r²SCAN, r²SCAN+rVV10, PBEsol, RPBE) (6 atoms): 122 s on 16 vCPUs (AMD EPYC).", "r²SCAN single point in VASP, with Bader's charges by critic2 (116 atoms): 130 s on 32 vCPUs (Intel Xeon).", "single points in VASP (r²SCAN, HSE06), 2 runs (110 to 116 atoms): 452 to 682 s each on 32 vCPUs (Intel Xeon).", "single points of a free atom or molecule in VASP, in several spin states (r²SCAN, HSE06) (6 atoms): 93 s on 16 vCPUs (AMD EPYC)."]}